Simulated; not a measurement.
{"formula": "Ag3FeF8", "space_group": "P1", "property": "surface energy and band edges", "of": {"face": "(0 1 0)", "terminations": ["F, with AgF at 0.19 Å beneath it as cut", "F, with F at 0.24 Å and 2 Ag at 0.83 Å beneath it as cut"]}, "method": {"name": "r²SCAN on a slab, with HSE06 for the band edges that are marked so", "program": "dft", "known_error": "Magnets with a gap are untested, and on ten faces of other crystals ionisation energies were on average 0.8 eV too low in r²SCAN and 0.4 eV off in HSE06, and up to 1.7 and 1.1 too low."}, "notes": ["The slab was started in the crystal's magnetic order, and no other was tried at the face.", "The band edges given are the crystal's own.", "The surface stress is rough: in our test on one face of a metal, it went from 0.8 to 1.9 N/m with the mesh and the thickness.", "The moments are sizes, for each element's outermost atoms, however deep those lie. Each is within a sphere whose radius is about 0.4 of its atom's shortest bond, so a change in that bond at the face changes the value by that alone.", "The cut breaks 5.5 Ag–F (2.11 to 2.51 Å) and 2.7 Fe–F (1.98 Å) bonds per nm², besides 2.7 Ag–F (2.74 Å) contacts, for the two new faces together.", "The slab's two sides differ, so its energy and stress are their means, and any pair of numbers is in the order of the terminations.", "The slab's atoms weren't shaken in DFT, so any distortion that orders the orbitals at the face may have been missed. In our tests with a U on six faces whose ions have a choice of orbitals, shaking lowered two surface energies, by 12 and 23%.", "The slab is bare and stoichiometric. A learned potential (PET-OMat) chose its cut and starting positions, from which r²SCAN relaxed it, with its middle held. A reconstruction may have been missed.", "The remaining notes are on the crystal's structure and ground state.", "r²SCAN can choose the wrong magnetic order, or give one to a crystal that really has none."], "caution": "Some of these results are doubtful; see the notes after them.", "values": {"mean_surface_energy_J_per_m2": 0.33, "ionisation_energy_eV": [7.12, 6.88], "electron_affinity_eV": [6.99, 6.75], "ionisation_energy_hse06_eV": [8.11, 7.18], "electron_affinity_hse06_eV": [7.19, 6.26], "work_function_eV": [7.11, 6.88], "mean_tensile_surface_stress_averaged_over_directions_N_per_m": 0.9, "outer_atoms_move_out_from_slab_middle_A": [{"F": 0.42}, {"F": -0.47}], "moment_within_spheres_of_topmost_atoms_μB": [{"Ag": 0.13, "Fe": 3.82}, {"Ag": 0.19, "Fe": 3.92}], "their_moment_within_spheres_in_the_crystal_μB": [{"Ag": 0.54, "Fe": 3.93}, {"Ag": {"least": 0.05, "greatest": 0.43}, "Fe": 3.93}]}, "structure": {"cell": {"a": 5.508, "b": 6.034, "c": 6.609, "alpha": 88.93, "beta": 88.43, "gamma": 63.89}, "sites": [["Ag", "1a", 0, 0, 0], ["Ag", "1a", 0.0024, 0.5044, 0.7447], ["Ag", "1a", 0.4949, 0.5018, 0.2491], ["Fe", "1a", 0.9905, 0.0214, 0.4943], ["F", "1a", 0.1888, 0.6559, 0.4877], ["F", "1a", 0.2032, 0.6115, 0.0091], ["F", "1a", 0.2167, 0.0052, 0.2579], ["F", "1a", 0.2172, 0.0712, 0.6793], ["F", "1a", 0.7239, 0.0381, 0.3154], ["F", "1a", 0.7914, 0.3911, 0.0032], ["F", "1a", 0.7939, 0.3891, 0.4861], ["F", "1a", 0.806, 0.9674, 0.7352]], "relaxed_in": "r²SCAN", "starting_structure": "a calculated one from the Alexandria database", "slab": {"atoms": 72, "thickness_A": 16.3, "surface_cell": {"a": 6.61, "b": 11.02, "gamma": 88.4}}}, "ground_state": {"method": "r²SCAN", "program": "dft", "energy_above_hull_meV_per_atom": 71, "magnetic_order": "antiferromagnetic", "kind_of_order_is_decided_in_this_method": false}, "notes_on_the_results": {"notes": ["The slab has no gap. That may be because its faces have states of their own or charge passes between them, but also because its d or f electrons have filled other orbitals than in the crystal, so all its values are doubtful.", "HSE06 was run on a mesh that is coarse for a slab with no gap, so its band edges are less sure.", "HSE06 changes the step in potential across the face by 0.4 eV, far more than usual, so its band edges are less sure.", "The surface stress isn't converged with thickness: a thinner slab gives 1.1 N/m.", "In r²SCAN+U (U = 2.5 eV on Fe) the crystal has a gap of 0.12 eV. Here it's relaxed and cut without the U, which our slabs keep only for closed shells, or for magnets with a clear gap. The slab's d or f electrons may still have settled in other orbitals than the crystal's, which isn't checked directly.", "Another cut of this face gives 0.34 J/m², as the mean of its two sides.", "The remaining notes are on the crystal's structure and ground state.", "The crystal's relaxation began in space group C222 with 12 atoms in the primitive cell, and didn't keep that symmetry.", "The magnetic order is undecided, since the lowest states are too close to rank with confidence.", "Without a U, the gap in r²SCAN of a compound with moments on an open d shell can be several times too narrow."]}, "run_times": {"this_property": ["The learned potential PET-OMat, first guess at the structure, which DFT may not use (24 atoms): 10 s on 4 vCPUs (Intel Xeon).", "The learned potential PET-OMat, screening and relaxations of candidate slabs, 4 runs: from 1.8 min (at most 96 atoms, 1 face) to 7.2 min (at most 96 atoms, 14 faces) on 16 vCPUs (AMD EPYC), summing to 15 min.", "r²SCAN single point, 31 runs (spin-polarised): from 39 s (24 atoms, 105 k-points) to 10 min (72 atoms, 81 k-points, cell with vacuum) on 16 vCPUs, summing to 2.3 h.", "r²SCAN single point, 4 runs (120 atoms, 45 k-points, spin-polarised, cell with vacuum): 11 to 18 min each on 32 vCPUs, summing to 54 min.", "r²SCAN relaxation in a fixed cell, 15 runs (spin-polarised, cell with vacuum): from 81 s (48 atoms, 8 k-points, 6 steps) to 10 min (72 atoms, 24 k-points, 8 steps) on 16 vCPUs, summing to 75 min.", "r²SCAN relaxation in a fixed cell, 2 runs (120 atoms, 18 k-points, spin-polarised, cell with vacuum): 11 min (7 steps) and 15 min (5 steps) on 32 vCPUs (Intel Xeon).", "HSE06 single point with band energies, 2 runs (24 atoms, 24 k-points, bands at 5 k-points, spin-polarised): 95 s to 1.8 min each on 16 vCPUs (AMD EPYC).", "PBEsol+U single point, 2 runs (24 atoms, 8 k-points, spin-polarised): 11 to 16 s each on 4 vCPUs.", "PBEsol+U search for the lowest filling of the orbitals (24 atoms, 8 k-points, spin-polarised, light settings): 64 s on 4 vCPUs (AMD EPYC).", "r²SCAN single point with band energies, 3 runs (spin-polarised): from 14 s (24 atoms, 24 k-points, bands at 1 k-point) to 25 min (144 atoms, 15 k-points, bands at 17 k-points, cell with vacuum) on 16 vCPUs, summing to 25 min.", "r²SCAN single point with band energies, 2 runs (120 atoms, 45 k-points, bands at 17 k-points, spin-polarised, cell with vacuum): 9.8 to 15 min each on 32 vCPUs.", "HSE06 single point, 5 runs (spin-polarised, cell with vacuum): from 8.6 min (48 atoms, 8 k-points) to 20 min (72 atoms, 8 k-points) on 16 vCPUs (AMD EPYC), summing to 73 min.", "Together these used 144 vCPU-hours.", "These runs were for 6 cuts of its faces together."]}}